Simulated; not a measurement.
{"formula": "Zr8CoNi2", "space_group": "I4/mmm", "property": "electric field gradients and quadrupole couplings", "method": {"name": "r²SCAN", "program": "our DFT code", "known_error": "In our tests on 74 crystals, none a known magnet or with a U, 83 quadrupole couplings lay typically 10% from the measured ones, but small ones can be far off, and in four salts with nearly degenerate d orbitals Fe's Mössbauer splittings were mostly 1.6 to 3 times too large."}, "notes": ["The gradients are for atoms at rest. Vzz is the tensor's principal value of largest size. A coupling is the size of eQVzz/h, for the isotope's tabulated quadrupole moment Q (Stone, IAEA, INDC(NDS)-0833, 2021). A site's number counts its element's sites in the structure's order.", "The gradient at Ni is less sure than the known error says. In our repeats of gradients over 0.3 × 10²¹ V/m² that passed our other checks, our DFT code's and VASP's sizes differed by over a quarter at 17 of 48 sites of Ni and 12 of 44 of Ir, against 4% of all others.", "The gradients are those of the magnetic state, whose order, uneven filling of the orbitals or slight distortion can give a site a gradient or an asymmetry that the structure's symmetry forbids. Where it makes a site's atoms differ, the largest is given. An NQR line leaves out the hyperfine field of that order, which would split it.", "The remaining notes are on the crystal's structure and ground state.", "r²SCAN puts the magnetic metals Cr, Fe and Co too low in energy beside many of their compounds, so one that has been made can seem unstable, most of all where that element is among its competing phases.", "r²SCAN can give a metal moments that are too large, or that the real one lacks, and can choose the wrong order."], "caution": "Some of these results are doubtful; see the notes after them.", "structure": {"cell": {"a": 4.534, "c": 21.24}, "sites": [["Zr", "4e", 0, 0, 0.1722], ["Zr", "4e", 0, 0, 0.3244], ["Zr", "8g", 0, 0.5, 0.0728], ["Co", "2a", 0, 0, 0], ["Ni", "4d", 0, 0.5, 0.25]], "relaxed_in": "r²SCAN", "starting_structure": "a calculated one from the Alexandria database"}, "values": {"sites": {"Zr1": {"Vzz_1e21_V_per_m2": 2.94, "asymmetry": 0.06, "isotope": "91Zr", "quadrupole_coupling_size_MHz": 12.5, "highest_NQR_line_MHz": 3.75}, "Zr2": {"Vzz_1e21_V_per_m2": -0.51, "asymmetry": 0.41, "isotope": "91Zr", "quadrupole_coupling_size_MHz": 2.18, "highest_NQR_line_MHz": 0.634}, "Zr3": {"Vzz_1e21_V_per_m2": -7.01, "asymmetry": 0.15, "isotope": "91Zr", "quadrupole_coupling_size_MHz": 29.8, "highest_NQR_line_MHz": 8.91}, "Co": {"Vzz_1e21_V_per_m2": -0.54, "asymmetry": 0.83, "Vzz_axis": "at right angles to c", "isotope": "59Co", "quadrupole_coupling_size_MHz": 5.48, "highest_NQR_line_MHz": 1.09}, "Ni": {"Vzz_1e21_V_per_m2": -1.81, "asymmetry": 0.01, "isotope": "61Ni", "quadrupole_coupling_size_MHz": 7.07, "highest_NQR_line_MHz": 3.54}}}, "ground_state": {"method": "r²SCAN", "program": "our DFT code", "energy_above_hull_meV_per_atom": 114, "magnetic_order": "antiferromagnetic"}, "notes_on_the_results": {"notes": ["By Löwdin's projections, Co's d orbitals hold 7.85 electrons, and dxy + dx²−y² − (dxz + dyz)/2 − dz² is −0.04, with z along the axis of Vzz. These counts move charge from anions to cations, so they compare only between sites with like neighbours, and to about 0.03 electron. A positive imbalance makes Vzz more positive, but uneven p orbitals, which aren't counted, often outweigh it.", "At Zr1, Zr2, Zr3 and Ni, a coarser mesh of k-points may change the gradient by up to a quarter, or by 0.04 × 10²¹ V/m² where it is small.", "Where the asymmetry is near 1, Vzz's sign and axis say little."]}, "run_times": {"this_property": ["Our DFT code, r²SCAN single point with electric field gradients, 2 runs (22 atoms, spin-polarised): 89 s (240 k-points) and 3.1 min (450 k-points) on 16 vCPUs (Intel Xeon).", "Our DFT code, r²SCAN single point (22 atoms, 288 k-points, spin-polarised): 2.3 min on 16 vCPUs (Intel Xeon).", "Together these used 1.8 vCPU-hours."]}}